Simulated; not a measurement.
{"formula": "CoAs3", "space_group": "Im-3", "property": "relaxed structure and ground state", "method": {"name": "MS2", "program": "VASP 6.6.1", "in_general": "The crystal is relaxed with density functional theory in VASP, a plane-wave PAW code, using MS2, a meta-GGA functional, with spin. DFT starts from a learned potential's guess (PET-MAD or PET-OMat) where that lies near the starting structure, and from the starting structure too where the guess goes far. A few collinear magnetic orders are tried wherever a moment survives, and the relaxation keeps the starting symmetry unless such an order lowers it. All this is at 0 K, for perfectly ordered crystals, without zero-point energy, spin–orbit coupling, a Hubbard U or long-range dispersion forces. VASP gives the energies, forces and stresses, and our own optimiser moves the atoms and the cell, with the stress corrected for the finite cutoff. In our tests, runs on one structure settled in states up to 0.17 eV per atom apart, and volumes were up to 8% too small."}, "values": {"volume_Å3_per_atom": 16.91, "density_g_per_cm3": 6.97, "formation_energy_eV_per_atom": -0.37, "band_gap_eV": 0.35, "least_direct_gap_eV": 0.45, "magnetic_order": "none"}, "structure": {"cell": {"a": 8.149}, "sites": [["Co", "8c", 0.25, 0.25, 0.25], ["As", "24g", 0, 0.1501, 0.3428]], "relaxed_in": "MS2", "starting_structure": "a measured one from the Crystallography Open Database", "before_relaxation": {"space_group": "Im-3", "cell": {"a": 8.195}, "sites": [["Co", "8c", 0.25, 0.25, 0.25], ["As", "24g", 0, 0.1503, 0.3431]]}}, "measured": ["Measured at an unlisted temperature: a = 8.195 Å (Mandel and Donohue, Acta Crystallographica B 27, 2288, 1971; COD 2106188). The relaxed volume is 1.7% smaller. In the measured cell, the relaxed fractional coordinates put every atom within 0.01 Å of its measured place."], "notes_on_the_results": {"notes": ["Relaxed CoAs₃: space group Im-3, 16 atoms in the primitive cell, 16.91 Å³ per atom, 6.97 g/cm³", "Neighbours: Co has 6 As at 2.32 Å [CoAs₆ octahedron, angles 85 to 95°]. As has 2 Co at 2.32 Å and 2 As at 2.45 and 2.56 Å.", "Formation energy: −0.370 eV per atom, from ferromagnetic fcc Co (space group Fm-3m, not its usual form) and grey As (space group R-3m).", "Magnetism: no moments survive from a start with parallel spins.", "Band gap (MS2): 0.35 eV, indirect, from Γ to a point near k = (0.32, 0.25, 0). The least direct gap is 0.45 eV, at Γ. Here k is in the reciprocal axes of the conventional cell."]}, "run_times": {"this_calculation": ["VASP, MS2 single point, 3 runs (16 atoms, light settings): from 6.3 min (32 k-points) to 13 min (32 k-points, spin-polarised) on 4 vCPUs (AMD EPYC), summing to 31 min.", "VASP, MS2 single point, 2 runs (16 atoms): 3.4 min (128 k-points) and 4.4 min (5×5×5 k-mesh) on 16 vCPUs.", "The learned potential PET-OMat, finite-difference Hessian to precondition DFT's relaxation (16 atoms): 8 s on 4 vCPUs (AMD EPYC).", "VASP, MS2 relaxation (16 atoms, 32 k-points, 4 steps): 8.9 min on 16 vCPUs (AMD EPYC).", "VASP, MS2 single point with band energies (16 atoms, 5×5×5 k-mesh, bands at 73 k-points): 18 min on 16 vCPUs (AMD EPYC).", "Together these used 11 vCPU-hours."]}}